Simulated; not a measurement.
{"step": "Mo(C6H6)2* + O* → Mo(cyclo[CCHCHCHCHCH])(C6H6)* + OH*", "abbreviations": {"C6H6": "benzene, C6H6"}, "face": "Mo(110)", "about": "Part of a network of reactions for the thermal atomic layer deposition of Mo on itself. The slab was cut from the crystal at rev-vdW-DF2's lattice (a = 3.149 Å), and is 6.7 Å thick, with its lowest 50% of atoms held. In rev-vdW-DF2's tests of this slab with Cl, CO and an adatom, a finer k-mesh than the energies' moved an energy of adsorption by up to 0.03 eV (1.5%), a wider cell (where the site was the same) by 0.02 eV (0.8%), and more held layers by 0.02 eV (0.9%), where the percentages are of those energies' mean size. ", "method": "Plane-wave PAW DFT in our DFT code. rev-vdW-DF2 made the structures and vibrations, from starts that learned potentials proposed, and r²SCAN+rVV10, optB88-vdW and RPBE are single points on those structures. optB88-vdW is close kin to rev-vdW-DF2, so their agreement shows little, and RPBE has no dispersion, so it binds large fragments too weakly. A star marks what is adsorbed. Each fragment is alone in its cell on a clean face, where a film that grows is crowded and rough. Energies are electronic, with no zero-point energy unless they say so. The slab is Mo100, with its lowest 50 atoms held, in a cell of 1.75 nm² by 25 Å, with a dipole correction. Its k-mesh is 2×2 shifted for structures and 3×3 for energies, which are extrapolated from a Gaussian smearing of 0.2 eV. Each energy had a search for lower electronic states. rev-vdW-DF2's also tested for a magnet, and the other methods have spin only where it found one. Wavenumbers are with the slab held still, so by the reduced mass the stretch of a bond to one of its atoms is too low, by up to about half where that atom is much the lighter. Reactants and products are each at their lowest found, and apart, from runs that aren't among those timed here. For a metal complex that any cycle doses, a whole silane, H2, O2, O3 and N2O, that is only among the forms in which it lands from the gas. Atoms count as bonded within 1.22 times the sum of their covalent radii plus 0.1 Å, and hollows of different stacking aren't told apart.", "search": "The learned potential PET-MAD began 18 scans and 40 guesses with the bonds half made, and refined the lowest, which it also tried at 24 other places. Another learned potential climbed from 32 copies of the lowest tops. DFT tried 3 of the lowest paths, and a lower one may exist. Moves between sites and conformers are taken to be faster than the step. One calculator jumped between all these structures, which is the likely cause of any warning on its trajectory's energy.", "known_errors": ["Against 15 barriers of small molecules on Ru, Rh, Ir and NiAl, derived from measurements (three are those of functionals that match molecular beams, one of them RPBE), the mean absolute error was 0.41 eV (46% of the mean size) in rev-vdW-DF2, 0.50 (55%) in r²SCAN+rVV10, 0.35 (39%) in optB88-vdW and 0.16 (18%) in RPBE. On average rev-vdW-DF2 put the 7 from the gas 0.56 eV (77%) too low, the 5 splittings on the surface 0.29 eV (31%) too low and the 3 recombinations 0.28 eV (22%) too high. In rev-vdW-DF2, 29 differences between them of over 0.2 eV (0.87 on average) were 58% off, and 86% had the right sign. So rev-vdW-DF2 missed our pass mark (0.2 eV and 25%, with differences under 50% off and 85% right in sign). RPBE met it. Trends between faces are barely tested. No measured case had a halogen, a precursor or a large ligand, or was on Mo or a silicide.", "In all 26 whole reactions that were checked against tabulated enthalpies (of metal halides, carbonyls and RuO₄), all four methods put the way from the gaseous precursor to the film too far uphill, by a mean 1.6 to 1.9 eV a molecule (47% to 57% of the mean size). Their spread doesn't show this error, and how it's shared among the steps is unknown.", "A random 162 steps were searched again on PET-MAD alone, about three times as hard and from another seed. In rev-vdW-DF2 its top was over 0.1 eV lower (about 14% of a typical barrier) in 24, and that much higher in 11. Only 10 of the lower ones were converged saddles that lead to the products, and those were at most 0.5 eV lower.", "As a test of the program alone, VASP made r²SCAN+rVV10 single points on the same structures for 1099 steps of smaller fragments without spin. Its barriers differed from our DFT code's by a mean 0.004 eV (0.6% of their mean size), and by at most 0.03."], "outcome": "The top is a saddle that was converged on DFT's forces, with a negative curvature along its mode. DFT relaxations from its two sides gave the structures before and after it. Those could stop at 0.05 eV/Å, so either may be a shelf and no true minimum.", "top_above_the_reactants_eV": {"rev-vdW-DF2": 1.35, "r²SCAN+rVV10": 1.41, "optB88-vdW": 1.4, "RPBE": 1.45, "range": "0.10 eV, 7% of their mean size (0.06 eV without RPBE)"}, "reaction_energy_eV": {"rev-vdW-DF2": -2.47, "r²SCAN+rVV10": -2.69, "optB88-vdW": -2.32, "RPBE": -1.39, "range": "1.30 eV, 59% of their mean size (0.37 eV without RPBE)", "signs": "agree"}, "rates": {"about": "By transition-state theory, at kT/h over the highest in free energy of the top and the two sides, with no tunnelling, diffusion or count of equivalent paths. Where two fragments meet, a constant is per site, and is to be multiplied by both coverages. The adsorbate's atoms vibrate harmonically on a rigid slab, with imaginary modes and those under 50 cm⁻¹ raised to that, which understates the entropy of what is loosely bound.", "°C": [200, 300, 400], "forward": {"rev-vdW-DF2_zero_point_change_to_the_top_eV": -0.11, "rev-vdW-DF2_prefactor_over_the_top_at_300_°C_per_s": "5.0e+12", "log10_rate_constant_per_s": {"rev-vdW-DF2": [-0.5, 1.8, 3.5], "r²SCAN+rVV10": [-1.2, 1.3, 3.0], "optB88-vdW": [-1.1, 1.3, 3.0], "RPBE": [-1.6, 0.9, 2.7], "range": [1.1, 0.9, 0.8], "range_without_RPBE": [0.7, 0.5, 0.5]}}, "backward": {"rev-vdW-DF2_zero_point_change_to_the_top_eV": 0.01, "rev-vdW-DF2_prefactor_over_the_top_at_300_°C_per_s": "5.9e+13", "log10_rate_constant_per_s": {"rev-vdW-DF2": [-27.0, -19.8, -14.9], "r²SCAN+rVV10": [-30.0, -22.4, -17.0], "optB88-vdW": [-26.0, -19.1, -14.2], "RPBE": [-16.5, -11.2, -7.5], "range": [13.5, 11.2, 9.5], "range_without_RPBE": [4.0, 3.3, 2.8]}}}, "in_rev-vdW-DF2": {"apart": {"Mo(C6H6)2*": "C to 3 Mo; C to 1 Mo (×5)", "O*": "O to 3 Mo", "Mo(cyclo[CCHCHCHCHCH])(C6H6)*": "Mo to 4 Mo; C to 1 Mo (×6); C to 2 Mo (×4); C to 3 Mo", "OH*": "O to 3 Mo"}, "along_the_path": {"before": {"eV_against_the_top_on_the_structures_mesh": -1.24, "parting_C12–H13_Å": 1.11, "forming_H13–O26_Å": 2.46, "bonded": "C to 1 Mo (×4); C to 2 Mo (×2); O to 3 Mo"}, "top": {"eV_against_the_top_on_the_structures_mesh": 0.0, "parting_C12–H13_Å": 1.52, "forming_H13–O26_Å": 1.19, "bonded": "C to 1 Mo (×5); C to 3 Mo; H to 1 Mo; O to 3 Mo"}, "after": {"eV_against_the_top_on_the_structures_mesh": -0.42, "parting_C12–H13_Å": 2.94, "forming_H13–O26_Å": 0.97, "bonded": "C to 1 Mo (×4); C to 3 Mo; O to 3 Mo"}}, "at_the_top": {"bonds_to_the_slab_Å": {"C2–Mo(s)": [2.27], "C4–Mo(s)": [2.61], "C6–Mo(s)": [2.38], "C8–Mo(s)": [2.63], "C10–Mo(s)": [2.23], "C12–Mo(s)": [2.29, 2.5, 2.65], "H13–Mo(s)": [2.05], "O26–Mo(s)": [2.09, 2.13, 2.26]}, "own_bonds_Å": {"Mo1–C2": 2.23, "Mo1–C4": 2.32, "C2–C4": 1.46, "Mo1–C6": 2.32, "C4–C6": 1.46, "Mo1–C8": 2.35, "C6–C8": 1.46, "Mo1–C10": 2.22, "C8–C10": 1.46, "Mo1–C12": 2.46, "C2–C12": 1.49, "C10–C12": 1.49, "Mo1–C14": 2.26, "Mo1–C16": 2.27, "C14–C16": 1.43, "Mo1–C18": 2.27, "C16–C18": 1.42, "Mo1–C20": 2.25, "C18–C20": 1.43, "Mo1–C22": 2.27, "C20–C22": 1.43, "Mo1–C24": 2.27, "C14–C24": 1.43, "C22–C24": 1.42, "H13–O26": 1.19}, "bader_charge_e": -1.51, "bader_charges_e": {"Mo1": 1.14, "C2": -0.31, "C4": -0.22, "C6": -0.27, "C8": -0.22, "C10": -0.33, "C12": -0.51, "C14": -0.13, "C16": -0.12, "C18": -0.11, "C20": -0.13, "C22": -0.12, "C24": -0.12, "O26": -1.13}, "work_function_eV": {"clean": 4.84, "with_it": 3.93}, "d_band_centre_of_the_bonded_atoms_when_clean_eV": -0.2, "largest_move_of_a_slab_atom_Å": 0.17, "wavenumbers_cm-1": "1266i 34 37 41 81 92 114 144 187 198 250 269 293 312 331 360 365 381 391 403 426 479 497 539 560 585 590 593 599 685 686 691 768 808 821 826 831 838 863 863 897 898 913 929 956 980 986 990 1048 1062 1103 1117 1123 1124 1189 1233 1285 1291 1306 1341 1342 1374 1410 1412 1426 1434 1452 3004 3014 3016 3029 3071 3079 3084 3088 3095 3098 3101", "structure_Å": "Mo1 0.00 0.00 4.04; C2 -1.17 -0.69 2.27; H3 -2.19 -1.03 2.48; C4 -0.05 -1.62 2.37; H5 -0.24 -2.66 2.66; C6 1.31 -1.11 2.48; H7 2.11 -1.78 2.81; C8 1.58 0.31 2.32; H9 2.57 0.69 2.60; C10 0.45 1.24 2.25; H11 0.62 2.30 2.45; C12 -0.90 0.73 1.87; H13 -1.58 2.08 1.92; C14 0.73 1.29 5.74; H15 1.42 2.13 5.70; C16 -0.68 1.50 5.60; H17 -1.06 2.50 5.42; C18 -1.57 0.40 5.63; H19 -2.64 0.56 5.45; C20 -1.08 -0.93 5.78; H21 -1.77 -1.78 5.77; C22 0.32 -1.14 5.98; H23 0.71 -2.15 6.09; C24 1.22 -0.04 5.96; H25 2.29 -0.21 6.05; O26 -1.72 3.16 1.42; Mo(s) -1.16 -1.18 0.05; Mo(s) 1.63 -1.27 0.13; Mo(s) 0.71 1.28 0.03; Mo(s) -2.15 1.39 0.07; Mo(s) -3.07 3.99 0.05; Mo(s) -0.26 3.91 0.06"}}, "notes": ["Mo(C6H6)2* is taken as it lands from the gas, with no full bond from its Mo to the slab. A form with one may be much lower, and may be the one in which it lands on another face.", "Whatever has over nine atoms other than H is in a wider cell than the rest. Each energy is taken against its own cell's clean slab."], "doubts": ["Some of these results are doubtful; see the notes after them."], "notes_on_the_results": {"doubts": ["Mo(cyclo[CCHCHCHCHCH])(C6H6)* has a ring that lies on the slab, and holds its Mo by only one carbon, so it's well on the way to splitting."]}, "run_times": ["a search for a fragment's poses with the learned potential PET-MAD (125 atoms): 539 s on 16 vCPUs (AMD EPYC).", "a search for a step's saddles with the learned potential PET-MAD (126 atoms): 1,274 s on 16 vCPUs (AMD EPYC).", "rev-vdW-DF2 search for a saddle and its ends in our DFT code, with the learned potential PET-MAD choosing the steps, 2 runs (126 atoms): 1,161 to 1,826 s each on 16 vCPUs (AMD EPYC).", "rev-vdW-DF2 relaxation of a slab in our DFT code (100 atoms): 112 s on 16 vCPUs (AMD EPYC).", "rev-vdW-DF2 single point on a slab in our DFT code, with a search for lower electronic states, 2 runs (100 atoms): 64 to 610 s each on 16 vCPUs (AMD EPYC).", "r²SCAN+rVV10 single point on a slab in our DFT code, with a search for lower electronic states, 2 runs (100 to 126 atoms): 253 to 296 s each on 16 vCPUs (AMD EPYC).", "optB88-vdW single point on a slab in our DFT code, with a search for lower electronic states, 2 runs (100 to 126 atoms): 78 to 134 s each on 16 vCPUs (AMD EPYC).", "RPBE single point on a slab in our DFT code, with a search for lower electronic states, 2 runs (100 to 126 atoms): 63 to 121 s each on 16 vCPUs (AMD EPYC).", "searches for saddles and their ends with a learned potential, and not DFT (126 atoms): 16 s on one shared H100.", "a run of our DFT code that needed more memory (126 atoms): 296 s on 16 vCPUs (AMD EPYC).", "rev-vdW-DF2 single point on a slab in our DFT code, with a search for lower electronic states (126 atoms): 277 s on 32 vCPUs (AMD EPYC).", "rev-vdW-DF2 force constants of an adsorbate by finite differences in our DFT code, 5 runs (126 atoms): 1,101 to 1,622 s each on 16 vCPUs (AMD EPYC)."]}